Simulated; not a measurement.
{"material": "Ta(110) on HfSi(111) (FeB structure)", "family": "metal films on ceramics with which they would react", "design": {"metal": "Ta(110)", "substrate": "HfSi(111)"}, "interface": "Ta(110) on HfSi(111) (FeB structure)", "metal_structure": "bcc", "model": "A clean film on a clean face, at 0 K. It is strained to a common cell with at least six of its atoms to a layer, and never to a smaller one or a multiple of that, even where the two lattices match, so it usually meets the face at many different sites. The work of adhesion is the work to part them, or twice the metal's surface energy if that is less. The contact angle follows from it by the Young–Dupré equation.", "method": "r²SCAN+rVV10 with PAW at 450 eV, in the DFT code. The learned potential PET-MAD searched for the face's reconstruction and the film's placing, and DFT relaxed the lowest that it found, with the ceramic's lower half held and the film's outer layers rigid. There is no dipole correction. Each material's crystal and surface energy, and an insulator's band edges, were calculated once beforehand, and aren't among this design's timed runs.", "check_against_measurements": {"summary": "This method failed its check. On 45 pairs that would react, changes in the work of adhesion were 1.3 J/m² from those of liquid drops, mostly read at second hand, where 0.45 was allowed and predicting none gives 0.94. Under half of the large changes had the right sign. The drops' works were divided by 0.78, for temperature. A real drop lies on the products of its reaction, while this film lies on the unreacted crystal. The angle was not scored, and the height and any barrier are unchecked.", "properties": {}}, "work_of_adhesion_J_per_m2": 3.88, "work_to_part_J_per_m2": 3.88, "work_to_part_before_sides_relax_J_per_m2": 4.56, "work_to_part_by_PET_MAD_J_per_m2": 3.58, "given_back_as_sides_relax_J_per_m2": {"film": 0.42, "ceramic": 0.26}, "contact_angle_degrees": 69, "metal_surface_energy_J_per_m2": 2.86, "ceramic_surface_energy_mean_of_both_faces_J_per_m2": 2.16, "first_layer_above_highest_ceramic_atom_angstrom": 1.57, "first_layer_to_nearest_ceramic_atom": {"Ta–Si": {"least_angstrom": 2.42, "mean_angstrom": 2.67, "film_atoms": 12, "film_atoms_near_the_least": 8, "near_means_within_angstrom": 0.35}, "Ta–Hf": {"least_angstrom": 2.85, "mean_angstrom": 3.05, "film_atoms": 12, "film_atoms_near_the_least": 9, "near_means_within_angstrom": 0.35}}, "in_the_top_angstrom_of_a_cell_of_the_bare_face": "2 Si and 1 Hf", "area_angstrom2": 96.5, "film_principal_strains": [0.0485, -0.0014], "angle_as_laid_between_film_shortest_in_plane_bond_and_face_shortest_repeat_degrees": 12.3, "k_mesh": [3, 2, 1], "crystals": ["HfSi is indexed in Pnma, with a = 6.851 Å, b = 3.763 Å, c = 5.215 Å, as DFT relaxed it. It started from the Crystallography Open Database's entry 1538648, which PET-MAD relaxed first."], "structure_relaxed_by_PET_MAD": {"cell_angstrom": [[-6.005, -6.171, 0.0], [9.629, -6.171, 0.0], [0.0, 0.0, 27.369]], "elements": ["Si", "Si", "Hf", "Hf", "Si", "Si", "Hf", "Hf", "Hf", "Hf", "Si", "Si", "Hf", "Hf", "Si", "Si", "Si", "Si", "Hf", "Hf", "Si", "Si", "Hf", "Hf", "Hf", "Hf", "Si", "Si", "Hf", "Hf", "Si", "Si", "Si", "Si", "Hf", "Hf", "Si", "Si", "Hf", "Hf", "Hf", "Hf", "Si", "Si", "Hf", "Hf", "Si", "Si", "Ta", "Ta", "Ta", "Ta", "Ta", "Ta", "Ta", "Ta", "Ta", "Ta", "Ta", "Ta", "Ta", "Ta", "Ta", "Ta", "Ta", "Ta", "Ta", "Ta", "Ta", "Ta", "Ta", "Ta", "Ta", "Ta", "Ta", "Ta", "Ta", "Ta", "Ta", "Ta", "Ta", "Ta", "Ta", "Ta", "Ta", "Ta", "Ta", "Ta", "Ta", "Ta", "Ta", "Ta", "Ta", "Ta", "Ta", "Ta"], "positions_angstrom": [[7.946, -6.635, 5.5], [0.129, -6.635, 5.5], [5.417, -6.134, 6.208], [-2.4, -6.134, 6.208], [5.058, -10.811, 6.098], [3.246, -4.64, 6.098], [-2.455, -2.816, 6.578], [-0.644, -8.987, 6.578], [0.598, -4.265, 6.808], [2.41, -10.435, 6.808], [4.524, -8.578, 6.83], [2.712, -2.407, 6.83], [2.326, -7.006, 7.178], [0.514, -0.835, 7.178], [7.59, -6.695, 7.841], [-0.227, -6.695, 7.841], [-1.606, -4.717, 8.232], [6.211, -4.717, 8.232], [-4.214, -4.425, 8.848], [3.603, -4.425, 8.848], [3.197, -9.064, 8.978], [1.386, -2.893, 8.978], [5.404, -7.248, 9.264], [-2.412, -7.248, 9.264], [-1.189, -2.41, 9.578], [0.643, -8.584, 9.615], [2.804, -6.804, 9.915], [-4.993, -6.816, 9.855], [0.619, -5.256, 10.017], [2.426, -11.431, 10.044], [-2.011, -4.944, 10.555], [5.764, -5.013, 10.562], [6.216, -9.185, 10.996], [4.41, -3.047, 10.95], [3.624, -8.857, 11.554], [1.816, -2.661, 11.692], [-0.307, -1.071, 11.853], [1.625, -7.459, 12.715], [-4.098, -5.582, 12.126], [3.64, -5.528, 12.252], [6.764, -6.857, 12.298], [-1.127, -6.887, 12.221], [0.921, -5.101, 12.811], [2.952, -11.187, 12.912], [-1.185, -3.507, 12.612], [0.589, -9.869, 12.616], [5.584, -9.12, 13.294], [4.011, -2.963, 13.23], [3.227, -13.355, 14.618], [4.958, -11.155, 14.936], [1.188, -15.319, 15.162], [4.606, -15.836, 14.878], [6.495, -13.624, 14.8], [8.546, -11.668, 14.886], [7.953, -16.623, 15.223], [9.733, -14.321, 14.902], [5.816, -18.448, 14.982], [9.099, -19.119, 14.908], [11.147, -17.147, 15.083], [12.894, -14.893, 14.674], [1.38, -13.118, 17.194], [3.348, -11.043, 17.204], [5.308, -8.981, 17.237], [2.848, -15.651, 17.256], [4.779, -13.564, 17.149], [6.762, -11.511, 17.201], [6.131, -16.166, 17.253], [8.119, -14.091, 17.206], [10.153, -12.08, 17.219], [7.562, -18.794, 17.231], [9.58, -16.702, 17.342], [11.557, -14.647, 17.185], [3.054, -13.349, 19.539], [5.055, -11.292, 19.539], [1.052, -15.406, 19.539], [4.46, -15.92, 19.539], [6.462, -13.863, 19.539], [8.463, -11.806, 19.539], [7.868, -16.434, 19.539], [9.87, -14.377, 19.539], [5.866, -18.491, 19.539], [9.274, -19.005, 19.539], [11.276, -16.948, 19.539], [13.278, -14.891, 19.539], [1.35, -13.092, 21.869], [3.351, -11.035, 21.869], [5.353, -8.978, 21.869], [2.756, -15.663, 21.869], [4.758, -13.606, 21.869], [6.759, -11.549, 21.869], [6.164, -16.177, 21.869], [8.166, -14.12, 21.869], [10.167, -12.063, 21.869], [7.57, -18.748, 21.869], [9.572, -16.691, 21.869], [11.574, -14.634, 21.869]]}, "structure_relaxed_by_DFT": {"cell_angstrom": [[-6.005, -6.171, 0.0], [9.629, -6.171, 0.0], [0.0, 0.0, 27.369]], "elements": ["Si", "Si", "Hf", "Hf", "Si", "Si", "Hf", "Hf", "Hf", "Hf", "Si", "Si", "Hf", "Hf", "Si", "Si", "Si", "Si", "Hf", "Hf", "Si", "Si", "Hf", "Hf", "Hf", "Hf", "Si", "Si", "Hf", "Hf", "Si", "Si", "Si", "Si", "Hf", "Hf", "Si", "Si", "Hf", "Hf", "Hf", "Hf", "Si", "Si", "Hf", "Hf", "Si", "Si", "Ta", "Ta", "Ta", "Ta", "Ta", "Ta", "Ta", "Ta", "Ta", "Ta", "Ta", "Ta", "Ta", "Ta", "Ta", "Ta", "Ta", "Ta", "Ta", "Ta", "Ta", "Ta", "Ta", "Ta", "Ta", "Ta", "Ta", "Ta", "Ta", "Ta", "Ta", "Ta", "Ta", "Ta", "Ta", "Ta", "Ta", "Ta", "Ta", "Ta", "Ta", "Ta", "Ta", "Ta", "Ta", "Ta", "Ta", "Ta"], "positions_angstrom": [[7.946, -6.635, 5.5], [0.129, -6.635, 5.5], [5.417, -6.134, 6.208], [-2.4, -6.134, 6.208], [5.058, -10.811, 6.098], [3.246, -4.64, 6.098], [-2.455, -2.816, 6.578], [-0.644, -8.987, 6.578], [0.598, -4.265, 6.808], [2.41, -10.435, 6.808], [4.524, -8.578, 6.83], [2.712, -2.407, 6.83], [2.326, -7.006, 7.178], [0.514, -0.835, 7.178], [7.59, -6.695, 7.841], [-0.227, -6.695, 7.841], [-1.606, -4.717, 8.232], [6.211, -4.717, 8.232], [-4.214, -4.425, 8.848], [3.603, -4.425, 8.848], [3.197, -9.064, 8.978], [1.386, -2.893, 8.978], [5.404, -7.248, 9.264], [-2.412, -7.248, 9.264], [-1.179, -2.424, 9.555], [0.634, -8.591, 9.614], [2.808, -6.81, 9.9], [-4.994, -6.808, 9.848], [0.611, -5.276, 10.001], [2.416, -11.437, 10.023], [-2.014, -4.942, 10.56], [5.756, -5.018, 10.572], [6.217, -9.172, 10.978], [4.392, -3.038, 10.947], [3.637, -8.851, 11.565], [1.797, -2.655, 11.68], [-0.331, -1.08, 11.822], [1.553, -7.46, 12.554], [-4.092, -5.563, 12.121], [3.612, -5.526, 12.225], [6.742, -6.866, 12.284], [-1.155, -6.889, 12.207], [0.901, -5.109, 12.787], [2.944, -11.18, 12.888], [-1.187, -3.515, 12.612], [0.569, -9.892, 12.632], [5.569, -9.109, 13.314], [3.979, -2.961, 13.229], [3.333, -13.378, 14.536], [4.951, -11.12, 14.923], [1.232, -15.271, 15.148], [4.634, -15.86, 14.841], [6.481, -13.599, 14.776], [8.548, -11.678, 14.857], [7.949, -16.682, 15.182], [9.717, -14.337, 14.876], [5.789, -18.49, 14.939], [9.048, -19.164, 14.868], [11.127, -17.228, 15.059], [12.779, -14.907, 14.632], [1.381, -13.126, 17.168], [3.363, -11.063, 17.186], [5.305, -8.996, 17.218], [2.874, -15.674, 17.224], [4.799, -13.569, 17.12], [6.761, -11.527, 17.162], [6.127, -16.184, 17.216], [8.119, -14.093, 17.172], [10.159, -12.096, 17.191], [7.553, -18.808, 17.189], [9.574, -16.72, 17.294], [11.548, -14.668, 17.142], [3.057, -13.369, 19.445], [5.058, -11.312, 19.445], [1.055, -15.426, 19.445], [4.463, -15.94, 19.445], [6.465, -13.883, 19.445], [8.466, -11.826, 19.445], [7.871, -16.454, 19.445], [9.873, -14.397, 19.445], [5.869, -18.511, 19.445], [9.277, -19.025, 19.445], [11.279, -16.968, 19.445], [13.281, -14.911, 19.445], [1.353, -13.112, 21.775], [3.354, -11.055, 21.775], [5.356, -8.998, 21.775], [2.759, -15.683, 21.775], [4.761, -13.626, 21.775], [6.762, -11.569, 21.775], [6.167, -16.197, 21.775], [8.169, -14.14, 21.775], [10.17, -12.083, 21.775], [7.573, -18.768, 21.775], [9.575, -16.711, 21.775], [11.577, -14.654, 21.775]]}, "notes_on_the_results": {"warnings": ["By PET-MAD's energies of known phases, these two would react, by 0.13 eV an atom. This is their contact before any new phase has grown."]}, "run_times": ["search of a film's placings with PET-MAD (96 atoms): 58 s on 16 vCPUs (AMD EPYC).", "r²SCAN+rVV10 relaxation of a slab, 5 runs (48 to 96 atoms): 51 to 331 s each on 16 vCPUs (Intel Xeon)."]}